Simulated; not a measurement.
{"formula": "Ca3ZnMnO6", "space_group": "R-3c", "property": "magnetic ordering temperature, exchange couplings and magnons", "method": {"name": "r²SCAN+U (U = 1.7 eV on Mn) fit to collinear orders' energies, with a classical Monte Carlo", "program": "The DFT code and UppASD 6.0.2", "known_error": "On oxides and fluorides with a U it was mostly too low, and came within a quarter of the measured ordering temperature for 7 of 9 in our first test but only 1 of 11 in a second, where it gave 0.1 to 2 times the measured one, and it was far too high for a ferromagnetic iodide."}, "notes": ["The couplings are from the energies of collinear orders, with the relaxed crystal held. 11 runs were made, in cells of up to 44 atoms. The k-meshes have 18 to 54 points.", "The magnons are from linear spin-wave theory without anisotropy.", "The Curie–Weiss temperature is much rougher than an ordering temperature, and can have the wrong sign where couplings compete.", "A coupling's neighbours are the number of such pairs that an atom of its first site has, on average.", "With the same couplings, quantum spins S would have mean-field and Curie–Weiss temperatures (S + 1)/S times as large as these classical ones.", "With a U the couplings and magnons may still be too strong. Classical spins order too low, which can hide that in the temperature.", "The remaining notes are on the crystal's structure and ground state.", "In our tests on oxides, the gap in r²SCAN with a U missed measured ones by 0.5 eV on average, and was about as often too wide as too narrow.", "r²SCAN+U can choose the wrong magnetic order, or give one to a crystal that really has none."], "structure": {"cell": {"a": 9.116, "c": 10.588}, "sites": [["Ca", "18e", 0.3624, 0, 0.25], ["Zn", "6a", 0, 0, 0.25], ["Mn", "6b", 0, 0, 0], ["O", "36f", 0.0248, 0.1787, 0.3924]], "relaxed_in": "r²SCAN+U (U = 1.7 eV on Mn)", "starting_structure": "a calculated one from the Materials Project"}, "values": {"neel_temperature_K": 16, "mean_field_temperature_K": 25, "curie_weiss_temperature_K": -20, "model_keeps_the_order": true, "magnon_bandwidth_meV": 4.6, "fastest_magnon_speed_km_per_s": 2.7, "slowest_magnon_speed_km_per_s": 1.3, "mean_spins_with_what_they_induce_μB": {"Mn": 3.0}, "chief_couplings": [{"pair": "Mn–Mn", "distance_Å": 5.29, "neighbours": 2, "spins": "opposed", "J_meV": -2.07}, {"pair": "Mn–Mn", "distance_Å": 5.55, "neighbours": 6, "spins": "opposed", "J_meV": -0.27}, {"pair": "Mn–Mn", "distance_Å": 6.34, "neighbours": 6, "spins": "parallel", "J_meV": 0.1}]}, "measured": ["The measured magnetic order is antiferromagnetic, with k = 0, at 5 K, by neutron diffraction, on a powder (Lee et al., arXiv:2502.04919, 2025).", "The measured Néel temperature is 25 K, by susceptibility and heat capacity, on a polycrystal (Lee et al., arXiv:2502.04919, 2025).", "The measured Weiss temperature is −47 K, from a Curie–Weiss fit (quoted by Lee et al., arXiv:2502.04919, 2025).", "The measured top of the magnon band is about 5 meV, at 5 K, by inelastic neutron scattering, on a powder (Lee et al., arXiv:2502.04919, 2025).", "A real order can be non-collinear, or repeat over a longer distance than any of the few arrangements that are calculated.", "A measured Weiss temperature is the intercept of a fit, and depends on the range that is fitted and on the crystal field as well as on the exchange.", "A measured magnon band includes the anisotropy, and may be that of a non-collinear order.", "Measured: Curie-Weiss temperature -47 K (from a Curie–Weiss fit)."], "ground_state": {"method": "r²SCAN+U", "program": "dft", "energy_above_hull_meV_per_atom": 0, "magnetic_order": "antiferromagnetic"}, "notes_on_the_results": {"notes": ["They are fitted to E = −Σ J e·e over pairs of unit vectors, so a positive J favours parallel spins. There are 4 couplings, out to 8.8 Å, which take in those of longer bonds. Of the couplings, 1 is too small to tell from none, and taken as none. The fit misses the energies by 0.01 meV per spin, where those energies span 5.8 meV per spin.", "All of one atom's couplings add up to: Mn +6.35 meV. In such a sum each counts as positive where it favours this order. In the model, parallel spins lie 5.8 meV per spin above this order, with the structure held.", "In the model this order is stable against every small turn, so no spiral, canting or other order lies lower."]}, "run_times": {"this_property": ["r²SCAN+U single point, 2 runs (22 atoms, 54 k-points, spin-polarised): 30 to 36 s each on 4 vCPUs (AMD EPYC).", "r²SCAN+U single point, 9 runs (44 atoms, spin-polarised): from 27 s (3×3×3 k-mesh) to 42 s (18 k-points) on 16 vCPUs (AMD EPYC), summing to 4.8 min.", "UppASD, classical Heisenberg Monte Carlo temperature scan with the model's ground state and spin waves (2 spins and 14 couplings per cell, supercells of some thousands of spins): 15 s on 16 vCPUs (Intel Xeon).", "Together these used 85 vCPU-minutes."]}}